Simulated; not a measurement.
{"material": "amorphous SiO₂/largely crystalline HfO₂ with an oxide layer of 50% Eu and 50% La", "family": "dipole layers between amorphous silica and largely crystalline hafnia", "design": {"dopant": "La", "codopant": "Eu", "share": 50}, "added_cations_1e14_per_cm2": {"Eu": 3.63, "La": 3.63}, "method": "Learned potentials made this structure. NEP89 quenched the two films, and PET-MAD relaxed them, and then, with every mass set to 25 u, melted the middle of the stack at 5000 K, held it at 3200 K for 4.5 ps, cooled it to 1400 K in 9 ps and then to 100 K, and relaxed it. r²SCAN in VASP at 420 eV (PAW, Γ point, dipole correction) then relaxed it for up to 12 steps, towards 0.12 eV/Å. Atoms tagged 0 stayed where the potentials put them, and those tagged 2 moved as one body. A threshold shift is the vacuum step of a blank, which is the same stack with a layer of HfO₂, less this stack's. The learned potential is poor for open 4f shells, so it melted Y in place of Eu, and only the DFT relaxation tells the two apart. There Eu is trivalent, with its 4f electrons held in the core, so their levels are left out of the gap. Our DFT code has no PAW file of Eu, Gd or Yb with 4f in the core, so VASP calculated these cells. The undoped ones are our DFT code's.", "check_against_measurements": "This method missed its check: for six elements, differences between mean shifts were 0.32 V off, where 0.25 was allowed and predicting no change gives 0.44. That supports a large change's direction, and not its size. The other quantities are unchecked. No measured shift was compared for Eu.", "limits": "There is no silicon channel, gate metal or fixed charge, and the layer was put at the interface by hand. The potentials have no explicit long-range electrostatics. PET-MAD's energies favour large dipoles more than r²SCAN's do, so it probably exaggerates differences between layers. The slab's free faces can set its gap. The melt's height is fixed by an assumed volume for each oxide, which the added thickness mostly repeats.", "note": "This is one small glass. Its step scatters from glass to glass by 0.6 to 1.2 V, depending on the layer, so only the mean of many is a prediction. A state's shares are of its weight inside VASP's PAW spheres, and another division would give other shares.", "zero_of_the_shifts": "The blank only adds HfO₂ to HfO₂, which should shift nothing, yet its vacuum step lies 0.26 ± 0.05 V from that of the stack with no layer, for an unknown cause. So the zero of these shifts is unsure by about that much, and those from the blank were mostly more negative than the measured ones.", "threshold_shift_of_all_cells_V": {"mean": -0.536, "standard_error": 0.068, "cells": 127, "mean_from_the_stack_with_no_layer": -0.275}, "r2SCAN": {"vacuum_step_hafnia_less_silica_eV": -0.316, "slab_gap_eV": 4.261, "highest_filled_state_shares": {"O": 0.94, "Si": 0.0, "Hf": 0.06, "La": 0.0, "Eu": 0.0}, "lowest_empty_state_shares": {"O": 0.26, "Si": 0.08, "Hf": 0.3, "La": 0.18, "Eu": 0.18}, "threshold_shift_V": -1.361, "largest_force_left_eV_per_angstrom": 0.14, "dopants": {"Eu": {"effective_coordination_number": 5.53, "oxygen_bond_angstrom": 2.307, "share_of_its_oxygens_on_Si": 0.56, "share_of_its_oxygens_on_Hf": 0.44}, "La": {"effective_coordination_number": 4.83, "oxygen_bond_angstrom": 2.406, "share_of_its_oxygens_on_Si": 0.41, "share_of_its_oxygens_on_Hf": 0.59}}, "Si_O_Si_bridges": 40, "oxygens_on_one_Si": 16, "O_O_bonds": 0}, "structure_from_the_learned_potentials": {"cell_angstrom": [10.5, 10.5, 29.0], "elements": "O O O O Si O O Si Si Si O O Si O O O O Si Si O O O O O Si Si O Si O O O O O Si Si Si O Si Si Si Si O O O O O O Si O O O O O O O O O O Si Si Si O O Si O O Si O O O Si O O O Hf O O Hf O O O Hf O O Hf O Hf Hf O O O O Hf Hf Hf O O O Hf Hf O O O O O O O Hf Hf Hf Hf O O Hf Hf O O O O Hf O O Hf Hf O Hf O Hf O O O Hf O O O O O O Hf O O O O O La O O O Eu O Eu O O O Eu O O Eu La La O O La O", "tags": "01001011111001110110111010011010100000000111001001101010000100000110111021211212122221222112111221122222221111111222111112112112121212122222121111111111111111111111", "positions_angstrom": [[6.782, 2.084, 7.265], [9.06, 8.726, 10.382], [2.41, 1.189, 8.062], [6.141, 0.869, 5.025], [2.455, 4.356, 10.988], [6.708, 7.78, 6.294], [5.736, 9.8, 11.482], [9.196, 8.795, 12.012], [10.254, 4.899, 9.525], [6.114, 8.665, 12.543], [7.545, 3.051, 13.841], [4.824, 8.987, 5.146], [7.979, 6.825, 6.712], [5.405, 1.791, 12.103], [5.037, 5.983, 9.618], [1.06, 4.205, 10.166], [10.348, 5.186, 7.947], [2.404, 0.47, 9.531], [8.766, 7.322, 9.617], [9.706, 1.882, 7.668], [1.248, 0.92, 10.593], [5.488, 7.318, 11.893], [10.13, 6.497, 10.029], [5.014, 4.557, 7.462], [5.252, 0.75, 10.941], [10.426, 5.354, 6.332], [1.465, 5.712, 5.88], [10.277, 1.12, 11.236], [2.083, 9.363, 9.175], [2.702, 5.34, 8.158], [8.972, 4.156, 10.072], [10.083, 3.88, 5.775], [7.755, 8.653, 12.707], [9.359, 0.531, 8.502], [7.016, 2.098, 5.652], [4.957, 0.007, 5.754], [5.346, 5.989, 5.204], [6.513, 0.741, 8.122], [1.21, 9.049, 7.786], [5.143, 7.518, 5.813], [9.977, 2.309, 6.121], [7.48, 6.656, 10.32], [2.049, 9.158, 13.304], [2.517, 3.472, 12.331], [9.336, 6.486, 5.836], [7.905, 10.429, 8.141], [3.74, 0.506, 10.369], [2.366, 6.455, 7.031], [0.948, 1.643, 5.786], [6.334, 4.86, 11.83], [6.1, 1.127, 9.612], [7.331, 5.355, 6.901], [0.49, 8.937, 15.515], [8.602, 1.874, 5.312], [3.658, 3.843, 9.935], [1.222, 7.476, 7.576], [6.362, 3.542, 5.252], [3.753, 7.246, 6.677], [2.174, 0.802, 6.466], [6.038, 6.135, 10.901], [5.979, 4.816, 6.182], [10.334, 9.829, 8.061], [5.356, 10.391, 7.351], [4.13, 4.898, 8.779], [1.809, 9.721, 6.438], [2.677, 5.906, 11.398], [8.094, 3.577, 15.332], [3.577, 0.885, 5.646], [9.266, 1.058, 10.007], [10.155, 4.93, 13.452], [1.525, 9.917, 14.636], [8.545, 7.534, 8.031], [7.667, 5.604, 22.148], [8.315, 0.56, 17.903], [2.415, 6.724, 22.445], [5.856, 10.209, 16.886], [7.678, 5.503, 18.427], [9.417, 1.472, 22.446], [0.074, 6.423, 18.003], [7.665, 8.131, 21.956], [5.917, 7.604, 16.925], [4.165, 4.14, 23.545], [4.157, 2.883, 21.962], [5.916, 8.096, 23.908], [2.415, 1.475, 22.446], [8.628, 8.049, 16.635], [5.917, 6.722, 22.44], [4.165, 9.389, 23.543], [2.418, 5.29, 23.975], [2.775, 10.286, 15.595], [9.837, 3.952, 19.722], [0.662, 8.13, 21.959], [8.151, 10.332, 19.746], [4.014, 5.5, 19.826], [5.348, 8.901, 18.561], [5.919, 5.288, 23.968], [0.664, 2.881, 21.964], [4.593, 7.284, 19.318], [9.775, 9.843, 16.963], [5.916, 1.472, 22.445], [9.416, 2.845, 23.916], [2.413, 8.097, 23.914], [5.916, 0.036, 23.971], [2.417, 0.038, 23.972], [4.165, 0.358, 22.152], [7.665, 2.88, 21.96], [9.371, 6.537, 20.375], [0.879, 2.511, 19.535], [7.681, 4.342, 20.089], [8.694, 7.219, 18.537], [2.843, 0.771, 17.258], [2.252, 6.724, 20.316], [2.144, 1.203, 20.306], [0.665, 9.386, 23.543], [7.666, 9.385, 23.541], [9.416, 0.035, 23.973], [5.896, 5.216, 20.492], [6.872, 2.84, 19.248], [7.258, 8.481, 19.247], [3.106, 3.88, 16.497], [9.728, 9.073, 18.955], [7.666, 0.356, 22.154], [6.799, 8.956, 15.734], [6.335, 1.611, 17.792], [9.415, 8.094, 23.911], [0.599, 5.608, 19.736], [2.056, 4.184, 19.78], [7.667, 4.138, 23.541], [4.43, 2.058, 17.376], [9.415, 5.288, 23.97], [0.93, 0.134, 17.86], [0.666, 4.137, 23.548], [4.241, 4.829, 17.997], [5.915, 2.848, 23.913], [1.796, 2.57, 17.68], [0.666, 0.354, 22.153], [0.668, 5.602, 22.154], [2.414, 2.847, 23.918], [9.418, 6.721, 22.441], [4.157, 8.132, 21.958], [9.582, 1.193, 20.33], [4.165, 5.606, 22.153], [7.023, 3.005, 16.43], [8.358, 10.238, 15.394], [4.762, 3.496, 13.404], [8.061, 5.195, 15.484], [3.024, 2.625, 14.974], [4.665, 4.698, 15.381], [6.088, 5.397, 16.833], [0.649, 0.809, 14.394], [8.55, 4.259, 12.16], [10.215, 7.756, 12.636], [1.554, 4.837, 15.645], [9.539, 2.819, 15.367], [8.985, 1.164, 13.993], [10.002, 2.345, 12.239], [3.487, 9.826, 18.521], [1.066, 3.197, 14.077], [1.544, 9.44, 19.892], [1.786, 7.901, 11.522], [6.158, 0.256, 19.5], [5.706, 8.847, 14.082], [10.313, 6.371, 15.219], [9.76, 10.345, 12.195]]}, "structure_after_r2SCAN": {"cell_angstrom": [10.5, 10.5, 29.0], "elements": "O O O O Si O O Si Si Si O O Si O O O O Si Si O O O O O Si Si O Si O O O O O Si Si Si O Si Si Si Si O O O O O O Si O O O O O O O O O O Si Si Si O O Si O O Si O O O Si O O O Hf O O Hf O O O Hf O O Hf O Hf Hf O O O O Hf Hf Hf O O O Hf Hf O O O O O O O Hf Hf Hf Hf O O Hf Hf O O O O Hf O O Hf Hf O Hf O Hf O O O Hf O O O O O O Hf O O O O O La O O O Eu O Eu O O O Eu O O Eu La La O O La O", "tags": "01001011111001110110111010011010100000000111001001101010000100000110111021211212122221222112111221122222221111111222111112112112121212122222121111111111111111111111", "positions_angstrom": [[6.782, 2.084, 7.265], [9.008, 8.716, 10.352], [2.41, 1.189, 8.062], [6.141, 0.869, 5.025], [2.465, 4.352, 10.976], [6.708, 7.78, 6.294], [5.716, 9.746, 11.375], [9.186, 8.82, 11.975], [10.253, 4.866, 9.518], [6.109, 8.696, 12.518], [7.452, 3.115, 13.819], [4.824, 8.987, 5.146], [7.979, 6.825, 6.712], [5.457, 1.707, 12.139], [5.019, 6.017, 9.592], [1.068, 4.184, 10.155], [10.348, 5.186, 7.947], [2.408, 0.474, 9.532], [8.747, 7.291, 9.622], [9.706, 1.882, 7.668], [1.252, 0.944, 10.571], [5.528, 7.31, 11.918], [10.103, 6.459, 10.037], [5.014, 4.557, 7.462], [5.259, 0.732, 10.926], [10.426, 5.354, 6.332], [1.465, 5.712, 5.88], [10.284, 1.145, 11.217], [2.089, 9.368, 9.171], [2.702, 5.34, 8.158], [8.969, 4.095, 10.012], [10.083, 3.88, 5.775], [7.748, 8.766, 12.698], [9.359, 0.531, 8.502], [7.016, 2.098, 5.652], [4.957, 0.007, 5.754], [5.346, 5.989, 5.204], [6.513, 0.741, 8.122], [1.21, 9.049, 7.786], [5.143, 7.518, 5.813], [9.977, 2.309, 6.121], [7.481, 6.587, 10.341], [1.954, 9.192, 13.329], [2.536, 3.479, 12.324], [9.336, 6.486, 5.836], [7.905, 10.429, 8.141], [3.739, 0.531, 10.367], [2.366, 6.455, 7.031], [0.948, 1.643, 5.786], [6.216, 4.817, 11.794], [6.094, 1.151, 9.603], [7.331, 5.355, 6.901], [0.381, 8.937, 15.54], [8.602, 1.874, 5.312], [3.663, 3.831, 9.916], [1.222, 7.476, 7.576], [6.362, 3.542, 5.252], [3.753, 7.246, 6.677], [2.174, 0.802, 6.466], [5.996, 6.124, 10.897], [5.979, 4.816, 6.182], [10.334, 9.829, 8.061], [5.356, 10.391, 7.351], [4.13, 4.898, 8.779], [1.809, 9.721, 6.438], [2.682, 5.912, 11.337], [8.003, 3.61, 15.324], [3.577, 0.885, 5.646], [9.261, 1.057, 10.0], [10.121, 4.976, 13.492], [1.416, 9.926, 14.673], [8.545, 7.534, 8.031], [7.585, 5.633, 22.101], [8.206, 0.611, 17.904], [2.333, 6.752, 22.398], [5.783, 10.283, 16.88], [7.64, 5.567, 18.422], [9.335, 1.501, 22.399], [-0.027, 6.494, 17.997], [7.583, 8.159, 21.909], [5.784, 7.707, 16.873], [4.083, 4.168, 23.498], [4.075, 2.912, 21.915], [5.833, 8.125, 23.861], [2.333, 1.503, 22.399], [8.5, 8.103, 16.649], [5.835, 6.751, 22.393], [4.082, 9.418, 23.496], [2.336, 5.318, 23.928], [2.681, 10.284, 15.619], [9.739, 4.018, 19.709], [0.58, 8.159, 21.912], [8.036, 10.384, 19.738], [3.914, 5.575, 19.797], [5.238, 8.97, 18.514], [5.836, 5.317, 23.922], [0.581, 2.909, 21.917], [4.474, 7.322, 19.184], [9.661, 9.896, 16.969], [5.834, 1.501, 22.398], [9.334, 2.874, 23.87], [2.331, 8.125, 23.867], [5.833, 0.065, 23.924], [2.334, 0.067, 23.926], [4.083, 0.386, 22.106], [7.583, 2.909, 21.914], [9.291, 6.603, 20.352], [0.788, 2.584, 19.529], [7.593, 4.42, 20.068], [8.6, 7.296, 18.547], [2.739, 0.816, 17.255], [2.166, 6.769, 20.285], [2.047, 1.263, 20.272], [0.583, 9.414, 23.496], [7.584, 9.413, 23.495], [9.334, 0.064, 23.926], [5.822, 5.364, 20.439], [6.737, 2.965, 19.205], [7.136, 8.551, 19.208], [3.053, 3.879, 16.516], [9.619, 9.134, 18.95], [7.584, 0.384, 22.108], [6.706, 9.031, 15.723], [6.236, 1.681, 17.794], [9.333, 8.122, 23.864], [0.506, 5.664, 19.722], [1.953, 4.244, 19.763], [7.585, 4.167, 23.494], [4.333, 2.097, 17.382], [9.332, 5.316, 23.924], [0.83, 0.169, 17.811], [0.584, 4.166, 23.501], [4.129, 4.841, 18.005], [5.832, 2.876, 23.866], [1.705, 2.61, 17.68], [0.584, 0.382, 22.106], [0.586, 5.631, 22.108], [2.332, 2.876, 23.871], [9.335, 6.75, 22.394], [4.075, 8.161, 21.912], [9.491, 1.225, 20.302], [4.082, 5.635, 22.107], [6.924, 3.018, 16.4], [8.268, 10.287, 15.427], [4.739, 3.405, 13.465], [7.997, 5.226, 15.478], [2.972, 2.592, 15.015], [4.568, 4.703, 15.367], [5.987, 5.479, 16.849], [0.517, 0.798, 14.436], [8.512, 4.36, 12.131], [10.175, 7.749, 12.582], [1.5, 4.844, 15.69], [9.429, 2.822, 15.354], [8.82, 1.17, 13.918], [9.993, 2.373, 12.206], [3.395, 9.89, 18.511], [1.0, 3.184, 14.09], [1.424, 9.499, 19.861], [1.778, 7.904, 11.573], [6.068, 0.347, 19.497], [5.658, 8.935, 14.036], [10.271, 6.369, 15.322], [9.801, 10.346, 12.146]]}, "run_times": ["melt and quench of 2 cells with the learned potential PET-MAD, 64 runs (164 atoms): 2,066 to 4,894 s each on 4 vCPUs (AMD EPYC, Intel Xeon).", "r²SCAN relaxation in VASP, 127 runs (164 atoms): 2,316 to 6,812 s each on 16 vCPUs (AMD EPYC, Intel Xeon).", "HSE06 single point in VASP, 4 runs (164 atoms): 1,960 to 2,099 s each on 16 vCPUs (AMD EPYC)."]}